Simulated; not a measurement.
{"formula": "BaBi2Nb2O9", "space_group": "I4/mmm", "property": "phonon spectrum", "method": {"name": "harmonic phonons by finite displacements in r²SCAN", "program": "Our DFT code for the forces and phonopy 4.13 for the interpolation, with our own scripts for the force constants and sums", "known_error": "In our tests of r²SCAN, 11 of 136 crystals with a measured structure had an imaginary mode, and in 7 crystals whose lowest mode was at 20i to 73i cm⁻¹, VASP's lay within 9 cm⁻¹ of it."}, "notes": ["The force constants are from frozen waves at 4 distinct wavevectors, on a superlattice that is at least 7 Å across.", "The LO–TO splitting is from Born charges and ε∞ found by perturbation theory in our DFT code with r²SCAN.", "The zone's boundary is listed only where a wave doubles the cell.", "The dispersion's lines are in the reciprocal axes of the conventional cell, and run from Γ up to the wave that doubles the primitive cell. A point with * is interpolated, which is least sure for the lowest branches, and can make a real mode imaginary. At ζ = 0 the longitudinal modes have their shift for that direction. On a superlattice under 10 Å across, a low mode with * can be off by half or more, as one was in our test of HfVGe.", "A negative frequency is an imaginary one.", "Wavevectors q are in the reciprocal axes of the conventional cell.", "The vibrations are calculated without spin–orbit coupling, which can shift them with such heavy atoms.", "The remaining notes are on the crystal's structure and ground state.", "The gap in r²SCAN is typically 20 to 30% too narrow, by our tests."], "caution": "Some of these results are doubtful; see the notes after them.", "values": {"has_imaginary_modes": true, "most_imaginary_frequency_cm-1": -85, "most_imaginary_at": "q = (1/2, 1/2, 0)", "highest_frequency_cm-1": 902, "optical_frequencies_at_gamma_cm-1": [-78, -78, -11, -11, 42, 63, 63, 76, 76, 126, 126, 140, 142, 142, 163, 168, 176, 176, 208, 208, 259, 263, 285, 302, 302, 330, 330, 420, 433, 438, 448, 448, 532, 532, 537, 544, 544, 730, 795], "frequencies_at_zone_boundary_cm-1": {"q = (1/2, 1/2, 0)": [-85, -76, -32, 50, 87, 88, 101, 101, 105, 116, 125, 132, 134, 138, 168, 179, 221, 247, 250, 278, 278, 322, 336, 341, 352, 359, 365, 367, 369, 369, 421, 423, 423, 438, 493, 493, 553, 561, 658, 661, 896, 902], "q = (0, 0, 1)": [-54, -54, -52, -52, 41, 41, 54, 55, 75, 75, 91, 91, 95, 95, 140, 140, 151, 157, 168, 181, 181, 202, 202, 263, 285, 316, 316, 320, 320, 420, 422, 433, 448, 448, 529, 532, 532, 544, 544, 557, 792, 796], "q = (1/2, 0, 1/2)": [33, 45, 45, 53, 76, 76, 84, 91, 108, 112, 112, 125, 141, 142, 150, 174, 198, 212, 253, 254, 268, 315, 321, 325, 340, 347, 374, 394, 394, 400, 401, 406, 417, 466, 467, 490, 498, 516, 648, 652, 841, 851]}, "dispersion_cm-1": {"(ζ, 0, 0)": {"ζ = 0": [-78, -26, -11, -11, 0, 0, 0, 42, 63, 76, 76, 126, 126, 140, 142, 142, 163, 168, 174, 176, 208, 208, 259, 263, 285, 301, 302, 302, 330, 420, 428, 433, 438, 448, 448, 532, 532, 537, 544, 730, 736, 794], "ζ = 1/2*": [36, 44, 44, 50, 76, 76, 88, 89, 108, 112, 112, 125, 141, 142, 150, 173, 199, 212, 253, 254, 268, 315, 321, 325, 340, 347, 374, 392, 397, 400, 401, 405, 417, 465, 467, 490, 498, 516, 648, 652, 841, 851], "ζ = 1": [-54, -54, -52, -52, 41, 41, 54, 55, 75, 75, 91, 91, 95, 95, 140, 140, 151, 157, 168, 181, 181, 202, 202, 263, 285, 316, 316, 320, 320, 420, 422, 433, 448, 448, 529, 532, 532, 544, 544, 557, 792, 796]}, "(ζ, ζ, 0)": {"ζ = 0": [-78, -26, -11, -11, 0, 0, 0, 42, 63, 76, 76, 126, 126, 140, 142, 142, 163, 168, 174, 176, 208, 208, 259, 263, 285, 301, 302, 302, 330, 420, 428, 433, 438, 448, 448, 532, 532, 537, 544, 730, 736, 794], "ζ = 1/4*": [-62, -47, 50, 68, 70, 89, 102, 103, 113, 136, 144, 153, 161, 163, 184, 186, 201, 239, 240, 246, 249, 260, 276, 300, 306, 314, 368, 384, 385, 386, 396, 411, 432, 446, 468, 484, 541, 549, 637, 679, 817, 842], "ζ = 1/2": [-85, -76, -32, 50, 87, 88, 101, 101, 105, 116, 125, 132, 134, 138, 168, 179, 221, 247, 250, 278, 278, 322, 336, 341, 352, 359, 365, 367, 369, 369, 421, 423, 423, 438, 493, 493, 553, 561, 658, 661, 896, 902]}, "(0, 0, ζ)": {"ζ = 0": [-78, -78, -11, -11, 0, 0, 0, 63, 63, 76, 76, 86, 126, 126, 140, 142, 142, 163, 168, 176, 176, 208, 208, 263, 285, 302, 302, 330, 330, 420, 422, 433, 448, 448, 529, 532, 532, 544, 544, 557, 794, 794], "ζ = 1/2*": [-70, -70, -36, -36, 28, 34, 34, 69, 69, 76, 77, 77, 117, 117, 141, 141, 144, 161, 168, 178, 178, 205, 205, 263, 285, 307, 307, 327, 327, 420, 422, 433, 448, 448, 529, 532, 532, 544, 544, 557, 793, 795], "ζ = 1": [-54, -54, -52, -52, 41, 41, 54, 55, 75, 75, 91, 91, 95, 95, 140, 140, 151, 157, 168, 181, 181, 202, 202, 263, 285, 316, 316, 320, 320, 420, 422, 433, 448, 448, 529, 532, 532, 544, 544, 557, 792, 796]}}, "density_of_states": {"bin_width_cm-1": 50, "percent_of_modes": [4, 8, 15, 9, 7, 7, 9, 8, 8, 6, 4, 1, 2, 3, 0, 1, 2, 2, 0], "percent_imaginary": 4.3}, "mean_frequency_cm-1": null, "zero_point_energy_meV_per_atom": null, "vibrational_entropy_J_per_K_mol_atoms": null, "isochoric_heat_capacity_J_per_K_mol_atoms": null}, "structure": {"cell": {"a": 3.943, "c": 24.663}, "sites": [["Ba", "2a", 0, 0, 0], ["Bi", "4e", 0, 0, 0.2012], ["Nb", "4e", 0, 0, 0.4105], ["O", "2b", 0, 0, 0.5], ["O", "4d", 0, 0.5, 0.25], ["O", "4e", 0, 0, 0.3351], ["O", "8g", 0, 0.5, 0.0822]], "relaxed_in": "r²SCAN", "starting_structure": "a calculated one from the Open Quantum Materials Database"}, "ground_state": {"method": "r²SCAN", "program": "our DFT code", "energy_above_hull_meV_per_atom": 21, "magnetic_order": "none"}, "notes_on_the_results": {"notes": ["There are imaginary modes at 3 of the 4 wavevectors that were calculated. The lowest calculated mode is 85i cm⁻¹ at q = (1/2, 1/2, 0). It has 54% of its kinetic energy on Bi and 45% on O, and moves the atoms mostly perpendicular to c. O moves furthest. So the crystal would distort at 0 K, unless zero-point motion prevents it. Heat can make such a structure stable, which harmonic phonons can't show.", "The optical frequencies at Γ are without the shift of the longitudinal modes, which takes none above the highest.", "The sums over the modes don't count as values, since they need every mode to be real. With every imaginary mode, which is 4.3% of all, taken as a real one of the same size, the sums over the zone give a mean frequency of 299 cm⁻¹, a zero-point energy of 55.5 meV per atom, and at 298 K an entropy of 25.8 and a heat capacity of 20.3 J/(K·mol of atoms).", "The remaining notes are on the crystal's structure and ground state.", "The crystal lies 21 meV per atom above another structure of this formula, one from the Materials Project in space group Cmc2_1."]}, "run_times": {"this_property": ["Our DFT code, r²SCAN single point (14 atoms, 200 k-points): 15 s on 4 vCPUs (AMD EPYC).", "Our DFT code, r²SCAN single point, 43 runs: from 13 s (14 atoms, 200 k-points) to 79 s (28 atoms, 100 k-points) on 16 vCPUs, summing to 22 min.", "Our DFT code, r²SCAN DFPT permittivity and Born charges with their ground state (14 atoms, 100 k-points, further k-points of its own for the field's response): 15 s on 16 vCPUs (AMD EPYC).", "phonopy, phonon spectrum and thermal properties from given force constants (14 atoms): 8 s on 4 vCPUs (Intel Xeon).", "phonopy, phonon density of states from given force constants (14 atoms): 4 s on 4 vCPUs (Intel Xeon).", "phonopy, phonon dispersion from given force constants (14 atoms): 1 s on 4 vCPUs (Intel Xeon).", "Together these used 5.9 vCPU-hours."]}}